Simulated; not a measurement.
{"material": "Ag(001) on Na₂O(111) (antifluorite structure)", "family": "metal films on oxides and halides", "design": {"metal": "Ag(001)", "substrate": "Na2O(111)"}, "interface": "Ag(001) on Na₂O(111) (antifluorite structure)", "metal_structure": "fcc", "model": "A clean film on a clean face, at 0 K. It is strained to a common cell with at least six of its atoms to a layer, and never to a smaller one or a multiple of that, even where the two lattices match, so it usually meets the face at many different sites. The work of adhesion is the work to part them, or twice the metal's surface energy if that is less. The contact angle follows from it by the Young–Dupré equation.", "method": "r²SCAN+rVV10 with PAW at 450 eV, in the DFT code. The learned potential PET-MAD searched for the face's reconstruction and the film's placing, and DFT relaxed the lowest that it found, with the ceramic's lower half held and the film's outer layers rigid. There is no dipole correction. Each material's crystal and surface energy, and an insulator's band edges, were calculated once beforehand, and aren't among this design's timed runs.", "check_against_measurements": {"summary": "The work of adhesion was compared with published wetting, mostly read at second hand (Harding 1970, Ogino 1973, Li 1992, Gladkikh 2015, and others). Nearly all is of liquid drops, whose works were divided by 0.78, the median ratio of the liquids' measured tensions to the calculated surface energies. On 46 pairs, changes were 0.73 J/m² off, against 0.84 for predicting none, but changes of substrate alone were no better than predicting none, and Fe, Co and Ni on silica came out about 1 J/m² too low. So the least change is supported only for a change of metal. A single contact angle, fitted to all pairs, does better, at 0.60. Pairs that reacted in the laboratory were left out, though some are allowed here, such as Ti on MgO. The angle was not scored, and the height and the barrier are unchecked. Three pairs that were found later, on Y₂O₃ and BaTiO₃, were missed by 0.4 to 0.6 J/m², and leave those figures nearly as they are. Only 16 of the listed crystals were compared, so the rest are unchecked, as are films of Sb, Bi and compounds.", "properties": {"work of adhesion": {"bar": "missed, with an error in a change of 0.73 J/m² where at most 0.45 was allowed, and 73% of signs right where 80% were needed", "least_change_taken_as_resolved": "0.8 J/m²"}}, "failed": {"a work of adhesion's change between two substrates": "an error in a change of 0.68 J/m², against a bar of 0.45 and 0.60 for predicting no change"}}, "work_of_adhesion_J_per_m2": 0.51, "work_to_part_J_per_m2": 0.51, "work_to_part_before_sides_relax_J_per_m2": 0.53, "work_to_part_by_PET_MAD_J_per_m2": 0.35, "given_back_as_sides_relax_J_per_m2": {"film": 0.01, "ceramic": 0.02}, "contact_angle_degrees": 127, "metal_surface_energy_J_per_m2": 1.29, "ceramic_surface_energy_mean_of_both_faces_J_per_m2": 0.49, "first_layer_above_highest_ceramic_atom_angstrom": 2.79, "first_layer_to_nearest_ceramic_atom": {"Ag–Na": {"least_angstrom": 2.97, "mean_angstrom": 3.16, "film_atoms": 11, "film_atoms_near_the_least": 9, "near_means_within_angstrom": 0.35}, "Ag–O": {"least_angstrom": 3.65, "mean_angstrom": 3.98, "film_atoms": 11, "film_atoms_near_the_least": 6, "near_means_within_angstrom": 0.35}}, "in_the_top_angstrom_of_a_cell_of_the_bare_face": "1 Na and 1 O", "area_angstrom2": 91.0, "film_principal_strains": [0.0476, -0.0496], "angle_as_laid_between_film_shortest_in_plane_bond_and_face_shortest_repeat_degrees": 5.8, "k_mesh": [4, 2, 1], "electron_barrier_with_HSE06_edges_eV": 2.44, "ceramic_HSE06_gap_on_its_mesh_eV": 3.55, "barrier_range_over_the_middle_atoms_eV": 0.09, "barrier_definition": "The bulk's HSE06 conduction edge, lined up on the electrostatic potential at the slab's middle atoms, less the slab's r²SCAN+rVV10 Fermi level. The range is the span of those atoms' line-ups. That span is between single sites of a thin, relaxed slab, and isn't the mean's error. In 173 test designs the innermost atoms alone moved the mean by at most about 0.25 eV.", "bulk_HSE06_and_r2SCAN_edges_seconds_on_16_CPUs": 11, "crystals": ["Na₂O is indexed in Fm-3m, with a = 5.478 Å, as DFT relaxed it. It started from the Crystallography Open Database's entry 1010876, which PET-MAD relaxed first."], "structure_relaxed_by_PET_MAD": {"cell_angstrom": [[5.81, 3.354, 0.0], [-9.684, 10.063, 0.0], [0.0, 0.0, 28.068]], "elements": ["Na", "Na", "Na", "Na", "Na", "Na", "Na", "O", "O", "O", "O", "O", "O", "O", "Na", "Na", "Na", "Na", "Na", "Na", "Na", "Na", "Na", "Na", "Na", "Na", "Na", "Na", "O", "O", "O", "O", "O", "O", "O", "Na", "Na", "Na", "Na", "Na", "Na", "Na", "Na", "Na", "Na", "Na", "Na", "Na", "Na", "O", "O", "O", "O", "O", "O", "O", "Na", "Na", "Na", "Na", "Na", "Na", "Na", "Ag", "Ag", "Ag", "Ag", "Ag", "Ag", "Ag", "Ag", "Ag", "Ag", "Ag", "Ag", "Ag", "Ag", "Ag", "Ag", "Ag", "Ag", "Ag", "Ag", "Ag", "Ag", "Ag", "Ag", "Ag", "Ag", "Ag", "Ag", "Ag", "Ag", "Ag", "Ag", "Ag", "Ag", "Ag", "Ag", "Ag", "Ag", "Ag", "Ag", "Ag", "Ag", "Ag", "Ag"], "positions_angstrom": [[-7.748, 8.944, 5.5], [-0.001, 8.944, 5.5], [-3.875, 8.944, 5.5], [1.935, 5.589, 5.5], [-1.938, 5.589, 5.5], [-5.812, 12.298, 5.5], [-0.001, 2.235, 5.5], [-3.875, 11.18, 6.307], [-1.938, 7.826, 6.307], [-5.812, 7.826, 6.307], [-0.001, 4.471, 6.307], [-3.875, 4.471, 6.307], [-7.748, 11.18, 6.307], [3.872, 4.471, 6.307], [-5.812, 10.062, 7.095], [-3.875, 6.707, 7.095], [-1.938, 10.062, 7.095], [-1.938, 3.353, 7.095], [-0.002, 6.707, 7.095], [-3.875, 13.416, 7.095], [1.935, 3.353, 7.095], [-3.874, 11.181, 8.681], [-1.937, 7.827, 8.681], [-5.81, 7.827, 8.681], [-0.0, 4.472, 8.681], [-3.874, 4.472, 8.681], [-7.747, 11.181, 8.681], [3.873, 4.472, 8.681], [-5.81, 10.064, 9.472], [-3.873, 6.709, 9.472], [-1.937, 10.064, 9.472], [-1.937, 3.354, 9.472], [0.0, 6.709, 9.472], [0.0, 0.0, 9.472], [1.937, 3.354, 9.472], [-7.75, 8.946, 10.286], [0.004, 8.945, 10.282], [-3.873, 8.944, 10.284], [1.934, 5.586, 10.28], [-1.937, 5.59, 10.279], [-5.812, 12.3, 10.288], [0.003, 2.234, 10.288], [-5.811, 10.055, 11.902], [-3.864, 6.714, 11.896], [-1.929, 10.065, 11.895], [-1.943, 3.351, 11.887], [-0.002, 6.702, 11.89], [-3.88, 13.419, 11.908], [1.93, 3.361, 11.91], [-7.744, 8.94, 12.629], [0.009, 8.945, 12.628], [-3.867, 8.938, 12.636], [1.925, 5.59, 12.631], [-1.936, 5.593, 12.625], [-5.816, 12.303, 12.638], [-0.014, 2.238, 12.645], [-3.873, 11.164, 13.54], [-1.9, 7.839, 13.548], [-5.79, 7.802, 13.56], [-0.044, 4.457, 13.552], [-3.874, 4.471, 13.514], [1.944, 1.128, 13.54], [3.854, 4.498, 13.565], [-4.333, 15.691, 16.317], [-6.179, 13.126, 16.369], [-2.126, 14.074, 16.488], [-6.656, 17.177, 16.373], [-8.377, 14.789, 16.35], [-8.999, 18.682, 16.342], [-10.744, 16.231, 16.337], [-11.282, 20.213, 16.358], [-7.245, 21.113, 16.361], [-13.539, 21.76, 16.494], [-9.485, 22.705, 16.39], [-2.36, 16.133, 18.435], [-4.139, 13.69, 18.455], [-5.892, 11.217, 18.478], [-4.644, 17.638, 18.421], [-6.401, 15.199, 18.41], [-6.951, 19.143, 18.423], [-8.704, 16.716, 18.424], [-9.241, 20.658, 18.419], [-11.0, 18.217, 18.414], [-11.519, 22.172, 18.475], [-13.287, 19.727, 18.45], [-4.392, 15.64, 20.531], [-6.153, 13.2, 20.531], [-2.103, 14.115, 20.531], [-6.681, 17.165, 20.531], [-8.442, 14.725, 20.531], [-8.97, 18.689, 20.531], [-10.73, 16.25, 20.531], [-11.259, 20.214, 20.531], [-7.209, 21.129, 20.531], [-13.547, 21.739, 20.531], [-9.498, 22.654, 20.531], [-2.367, 16.097, 22.568], [-4.128, 13.658, 22.568], [-5.888, 11.218, 22.568], [-4.656, 17.622, 22.568], [-6.417, 15.182, 22.568], [-6.945, 19.147, 22.568], [-8.706, 16.707, 22.568], [-9.234, 20.672, 22.568], [-10.994, 18.232, 22.568], [-11.523, 22.196, 22.568], [-13.283, 19.757, 22.568]]}, "structure_relaxed_by_DFT": {"cell_angstrom": [[5.81, 3.354, 0.0], [-9.684, 10.063, 0.0], [0.0, 0.0, 28.068]], "elements": ["Na", "Na", "Na", "Na", "Na", "Na", "Na", "O", "O", "O", "O", "O", "O", "O", "Na", "Na", "Na", "Na", "Na", "Na", "Na", "Na", "Na", "Na", "Na", "Na", "Na", "Na", "O", "O", "O", "O", "O", "O", "O", "Na", "Na", "Na", "Na", "Na", "Na", "Na", "Na", "Na", "Na", "Na", "Na", "Na", "Na", "O", "O", "O", "O", "O", "O", "O", "Na", "Na", "Na", "Na", "Na", "Na", "Na", "Ag", "Ag", "Ag", "Ag", "Ag", "Ag", "Ag", "Ag", "Ag", "Ag", "Ag", "Ag", "Ag", "Ag", "Ag", "Ag", "Ag", "Ag", "Ag", "Ag", "Ag", "Ag", "Ag", "Ag", "Ag", "Ag", "Ag", "Ag", "Ag", "Ag", "Ag", "Ag", "Ag", "Ag", "Ag", "Ag", "Ag", "Ag", "Ag", "Ag", "Ag", "Ag", "Ag", "Ag"], "positions_angstrom": [[-7.748, 8.944, 5.5], [-0.001, 8.944, 5.5], [-3.875, 8.944, 5.5], [1.935, 5.589, 5.5], [-1.938, 5.589, 5.5], [-5.812, 12.298, 5.5], [-0.001, 2.235, 5.5], [-3.875, 11.18, 6.307], [-1.938, 7.826, 6.307], [-5.812, 7.826, 6.307], [-0.001, 4.471, 6.307], [-3.875, 4.471, 6.307], [-7.748, 11.18, 6.307], [3.872, 4.471, 6.307], [-5.812, 10.062, 7.095], [-3.875, 6.707, 7.095], [-1.938, 10.062, 7.095], [-1.938, 3.353, 7.095], [-0.002, 6.707, 7.095], [-3.875, 13.416, 7.095], [1.935, 3.353, 7.095], [-3.874, 11.181, 8.681], [-1.937, 7.827, 8.681], [-5.81, 7.827, 8.681], [-0.0, 4.472, 8.681], [-3.874, 4.472, 8.681], [-7.747, 11.181, 8.681], [3.873, 4.472, 8.681], [-5.81, 10.064, 9.472], [-3.873, 6.709, 9.472], [-1.937, 10.064, 9.472], [-1.937, 3.354, 9.472], [0.0, 6.709, 9.472], [0.0, 0.0, 9.472], [1.937, 3.354, 9.472], [-7.752, 8.947, 10.273], [0.006, 8.945, 10.278], [-3.872, 8.945, 10.274], [1.934, 5.59, 10.27], [-1.936, 5.594, 10.273], [-5.811, 12.3, 10.278], [0.001, 2.232, 10.278], [-5.813, 10.052, 11.895], [-3.861, 6.718, 11.905], [-1.926, 10.065, 11.891], [-1.941, 3.352, 11.886], [0.001, 6.703, 11.899], [-3.882, 13.418, 11.912], [1.929, 3.364, 11.9], [-7.746, 8.941, 12.64], [0.012, 8.946, 12.663], [-3.866, 8.94, 12.653], [1.929, 5.591, 12.649], [-1.931, 5.593, 12.652], [-5.818, 12.305, 12.653], [-0.014, 2.239, 12.669], [-3.874, 11.159, 13.523], [-1.906, 7.845, 13.559], [-5.8, 7.81, 13.567], [-0.036, 4.461, 13.552], [-3.867, 4.474, 13.525], [1.944, 1.132, 13.524], [3.852, 4.492, 13.557], [-4.355, 15.663, 16.293], [-6.168, 13.152, 16.352], [-2.114, 14.086, 16.451], [-6.667, 17.165, 16.357], [-8.398, 14.765, 16.343], [-9.002, 18.673, 16.314], [-10.751, 16.223, 16.309], [-11.277, 20.214, 16.352], [-7.24, 21.115, 16.348], [-13.54, 21.758, 16.455], [-9.489, 22.685, 16.385], [-2.367, 16.119, 18.383], [-4.135, 13.684, 18.398], [-5.889, 11.223, 18.415], [-4.649, 17.628, 18.363], [-6.406, 15.189, 18.367], [-6.953, 19.139, 18.37], [-8.709, 16.712, 18.37], [-9.243, 20.649, 18.371], [-11.004, 18.21, 18.362], [-11.517, 22.181, 18.414], [-13.285, 19.736, 18.397], [-4.392, 15.64, 20.429], [-6.153, 13.2, 20.429], [-2.104, 14.115, 20.429], [-6.681, 17.165, 20.429], [-8.442, 14.725, 20.429], [-8.97, 18.69, 20.429], [-10.731, 16.25, 20.429], [-11.259, 20.214, 20.429], [-7.209, 21.129, 20.429], [-13.548, 21.739, 20.429], [-9.498, 22.654, 20.429], [-2.368, 16.097, 22.467], [-4.128, 13.658, 22.467], [-5.889, 11.218, 22.467], [-4.656, 17.622, 22.467], [-6.417, 15.183, 22.467], [-6.945, 19.147, 22.467], [-8.706, 16.707, 22.467], [-9.234, 20.672, 22.467], [-10.995, 18.232, 22.467], [-11.523, 22.196, 22.467], [-13.284, 19.757, 22.467]]}, "run_times": ["search of a film's placings with PET-MAD (107 atoms): 61 s on 16 vCPUs (AMD EPYC).", "r²SCAN+rVV10 relaxation of a slab, 5 runs (44 to 107 atoms): 50 to 186 s each on 16 vCPUs (AMD EPYC, Intel Xeon).", "r²SCAN+rVV10 levels of a slab (107 atoms): 210 s on 16 vCPUs (Intel Xeon)."]}